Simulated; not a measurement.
{"property": "capture of carriers at a defect's level", "host": "4H-SiC", "formula": "SiC", "space_group": "P6_3mc", "defect": "C on a site of Si next to F on a site of C", "symbol": "C_Si–F_C", "level": "(+3/+2)", "series": ["Capture at the levels of C_Si–F_C in 4H-SiC", "Capture at the (+3/+2) level of C_Si in 4H-SiC, alone and with a neighbouring defect", "Capture at the (+3/+2) level of F_C in 4H-SiC, alone and with a neighbouring defect"], "method": "Every value is calculated by DFT, and not measured, in our plane-wave PAW DFT code. Each is under its method's name: the screened hybrid HSE06; DD-r²SCAN, which is r²SCAN with a share of 1/ε∞ = 0.151 of unscreened exact exchange; the middle-range hybrid HISS; or plain r²SCAN, whose gap is too narrow. The cell has 160 sites, on r²SCAN's lattice, with a shifted 2×2×2 k-mesh and smooth cutoffs centred on 510 eV (HSE06 and HISS) and 570 eV (DD-r²SCAN and r²SCAN). Each charge's start came from a search of many sites, shapes and spins in r²SCAN and HSE06, on an earlier build. HSE06 relaxed those starts. To find two states that a downhill path joins, one charge's structure is then given the other charge and relaxed. Each method relaxed both states at those spins, and followed each along the line through the minima, with closed shells kept unpolarised. Lower electronic states were searched for at both minima's structures, and not at the other points. The points take a looser SCF tolerance than the default, which moved a test's energy by under 0.2 meV. Where the carrier leaves its orbital on the defect, the difference of the two curves is extended as a straight line. Levels have Kumagai and Oba's correction (Phys. Rev. B 89, 195205), and count from that method's own band edges. The ions beyond the cell are added, as a second vibration that a point charge displaces, to the relaxation energies, Huang–Rhys factors, light, barriers and cross-sections. Cross-sections follow Alkauskas, Yan and Van de Walle (Phys. Rev. B 90, 075202), on each method's anharmonic curves. All take HSE06's electron–phonon coupling with the bands within 26 meV of the edge, uncorrected for the cell's charge, and a point charge's Sommerfeld factor at HSE06's harmonic mean mass. That analysis is by our own code. There is no spin–orbit coupling, dispersion term, vibrational entropy or narrowing of the gap by vibrations.", "lab_check": {"result": "This kind missed most of the marks that were set before it was compared with measurements. Only its levels passed. The figures are HSE06's, mostly for Si, Ge and GaN, and no gate oxide or silicon nitride was checked.", "levels": "Passed in HSE06 and DD-r²SCAN, and missed in the other two. 55 of 57 were found, and missed by 0.13 eV on average (10% of the gap), and by up to 0.67. DD-r²SCAN's missed by 0.13, HISS's by 0.18 and r²SCAN's by 0.28. Differences within a host missed by 0.14 eV, which is 90% of their mean size, though those over 0.2 eV had the right sign in 93% of pairs. The only three in oxides (Ga₂O₃ and ZnO) were all about 0.4 eV too shallow (34 to 71% of their depth). HSE06's gaps of GaN and AlN are 8% too narrow, and the other hybrids' 5 to 16% too wide. Oxides' gaps may be further off.", "relaxation_energies": "Missed. 20 were too large by 0.17 eV on average (53% of the measured mean), as an offset and not a factor, and the other hybrids' were larger still. In GaN about 0.07 eV of that comes from how the measured ones are defined. Changes within a host were good to 28%, and those over 0.1 eV had the right sign in 96% of pairs. Ten phonon energies were 37% too low, largely as they leave out the ions beyond the cell.", "light": "Missed. All 16 energies were too low, by 0.45 eV on average (17%; DD-r²SCAN's missed by 12% and HISS's by 11%) and by up to 1.3 in ZnO, though changes over 0.2 eV within a host all had the right sign. Ten widths in GaN were within 11% on average, but their order was unreliable.", "cross_sections": "Missed badly. 30 of 44 got a value. The 16 that release under three times their relaxation energy were off by a median factor of 10, and by up to 10⁵. The other 14 were off by a median factor of about 6,000, and by up to 10¹⁰ or more, nearly all too low, as were all 7 at attractive centres.", "barriers": "Missed. The cross-sections' own had a value for only 11, which missed by 0.02 eV on average, or as much as their size. Of the 16 classical barriers on the curves, 8 were under 0.1 eV, and the rest were 0.12 to 2.3 eV. So a high barrier or a small cross-section here doesn't show that the real capture is slow."}, "known_error": "A random sample, of 69 levels of 25 defects, was repeated in HSE06 in a cell about twice as large, at one k-point. In gaps over 2 eV the levels moved by 0.3% of the gap on average, the relaxation energies by 1.5% of their mean and the barriers by 5% of theirs. In narrower gaps those were 1.3%, 7% and 27%, the last mostly in a few cases. Cross-sections typically moved under twofold, but at worst by over 10⁵ (in Ge). By the later, fuller set of those repeats, about one in nine distances between the minima, and one in seven Huang–Rhys factors, moved by 10% or more. Searching 26 crossings in all coordinates changed their barriers by about 20% of their mean, and lowered 5 by over 0.1 eV. In a small cell, VASP's HSE06 repeated 172 sums of the two relaxation energies to 0.3% of their mean in the wider gaps, and to 0.5% in the narrower. In one more it ended in another electronic state, and was 55% higher. A barrier that rests on an extended curve is rough. Searching 61 defects again, with three times the random moves, found a lower state at 7 of their 183 stable charges (4%).", "definitions": "Q is the mass-weighted distance along the straight line from the higher charge's minimum (x = 0) to the lower's (x = 1). A charge's relaxation energy is its energy at the other's structure above its own minimum. Its phonon energy is from the cell's curvature along Q about that minimum, and its Huang–Rhys factor counts the phonons in its relaxation. A barrier on the curves is the least classical energy at which the two states meet, with the carrier at its band's edge. Tunnelling or a crossing off the line can make a real activation energy far lower, and a repulsive centre's field adds to it. Marcus's is (released − λ)²/4λ, for the mean relaxation energy λ, where the two are within twofold. A capture is inverted if it releases more than the final charge's relaxation energy. Light's energies are vertical ones, between the level and that band's edge. They're given where they lie in the gap and both charges keep the carrier on the defect, and don't show that it glows. A width is at half height, for a Gaussian. It takes one vibration along the line for all those in the cell, and so is narrower than they would give wherever soft and stiff ones both take part. A cross-section is for direct capture by many phonons alone, into one final structure, and is the coefficient over √(3kT/m), with the density-of-states mass. It leaves out capture through excited or hydrogen-like states, other vibrations, Auger capture and light, so a real one can be far larger. The carrier is taken to be in its band, though many oxides trap holes by themselves. A host's atom between the sites, with an empty site beside it, has sometimes just swung aside by about 1 Å, with its bonds whole. A small v is a vacancy.", "notes_with_values_in_HSE06_unless_they_name_another_method": ["Some of these results are doubtful; see the notes after them."], "band_gap_eV": {"HSE06": 3.14, "DD-r²SCAN": 3.5, "HISS": 3.68, "r²SCAN": 2.61}, "level_above_valence_band_eV": {"HSE06": 0.88, "DD-r²SCAN": 0.93, "HISS": 1.06, "r²SCAN": 0.47}, "distance_between_the_minima_u½Å": {"HSE06": 0.61, "DD-r²SCAN": 0.64, "HISS": 0.65, "r²SCAN": 0.61}, "longest_move_of_an_atom_Å": {"HSE06": 0.06, "DD-r²SCAN": 0.06, "HISS": 0.07, "r²SCAN": 0.06}, "part_of_each_relaxation_energy_from_ions_beyond_the_cell_eV": 0.09, "states": [{"charge": 3, "net_spin_μB": 0, "structure_in_HSE06": "One C lies 0.51 Å from a 4-fold site of Si, with 3 C at 1.51 to 1.53 Å. One F lies 0.37 Å from a 4-fold site of C, with 2 Si at 1.88 to 1.91 Å. Those two atoms are 2.70 Å apart.", "relaxation_energy_eV": {"HSE06": 0.36, "DD-r²SCAN": 0.39, "HISS": 0.43, "r²SCAN": 0.34}, "phonon_energy_meV": {"HSE06": 78, "DD-r²SCAN": 80, "HISS": 82, "r²SCAN": 76}, "Huang_Rhys_factor": {"HSE06": 4.2, "DD-r²SCAN": 4.6, "HISS": 4.8, "r²SCAN": 4.0}}, {"charge": 2, "net_spin_μB": 1, "structure_in_HSE06": "One C lies 0.50 Å from a 4-fold site of Si, with 3 C at 1.56 to 1.57 Å. One F lies 0.39 Å from a 4-fold site of C, with 2 Si at 1.89 Å. Those two atoms are 2.70 Å apart.", "relaxation_energy_eV": {"HSE06": 0.34, "DD-r²SCAN": 0.37, "HISS": 0.4, "r²SCAN": 0.32}, "phonon_energy_meV": {"HSE06": 75, "DD-r²SCAN": 77, "HISS": 80, "r²SCAN": 73}, "Huang_Rhys_factor": {"HSE06": 4.0, "DD-r²SCAN": 4.4, "HISS": 4.7, "r²SCAN": 3.9}}], "electron_capture": {"reaction": "C_Si–F_C(+3) + e⁻ → C_Si–F_C(+2)", "centre": "attractive", "energy_released_eV": {"HSE06": 2.26, "DD-r²SCAN": 2.58, "HISS": 2.62, "r²SCAN": 2.14}, "barrier_rests_on_an_extended_curve_in": "HSE06, DD-r²SCAN, HISS and r²SCAN", "barrier_on_the_curves_eV": {"HSE06": "over 2.5", "DD-r²SCAN": "over 2.5", "HISS": "over 2.5", "r²SCAN": "over 2.5"}, "Marcus's_barrier_eV": {"HSE06": "over 2.5", "DD-r²SCAN": "over 2.5", "HISS": "over 2.5", "r²SCAN": 2.5}, "emitted_light_eV": {"HSE06": 1.93, "DD-r²SCAN": 2.21, "HISS": 2.21, "r²SCAN": 1.82}, "its_width_at_0_K_eV": {"HSE06": 0.39, "DD-r²SCAN": 0.41, "HISS": 0.44, "r²SCAN": 0.38}, "absorbed_light_that_frees_the_carrier_eV": {"HSE06": 2.62, "DD-r²SCAN": 2.97, "HISS": 3.04, "r²SCAN": 2.48}, "doubts_on_the_cross_section": "In HSE06 the capture releases over three times its relaxation energy, where one vibration gives far too little, and other routes usually take over. An attractive centre often captures much faster through its hydrogen-like states.", "direct_multiphonon_cross_section_at_300_K_cm²": {"HSE06": 1.9e-24, "DD-r²SCAN": "under 1e-24", "HISS": "under 1e-24", "r²SCAN": 8.6e-24}, "in_HSE06": {"coupling_eV_per_u½Å": 0.19, "coupling_taken_at": "C_Si–F_C(+2)", "Sommerfeld_factor_at_300_K": 28.0, "coefficient_at_300_K_cm³_per_s": 3.7e-17, "cross_section_cm²": {"150 K": 2.5e-24, "450 K": 3.3e-24}, "its_activation_energy_near_300_K_eV": 0.01}}, "hole_capture": {"reaction": "C_Si–F_C(+2) + h⁺ → C_Si–F_C(+3)", "centre": "repulsive", "energy_released_eV": {"HSE06": 0.88, "DD-r²SCAN": 0.93, "HISS": 1.06, "r²SCAN": 0.47}, "barrier_on_the_curves_eV": {"r²SCAN": 0.01}, "Marcus's_barrier_eV": {"HSE06": 0.2, "DD-r²SCAN": 0.2, "HISS": 0.25, "r²SCAN": 0.02}, "emitted_light_eV": {"HSE06": 0.52, "DD-r²SCAN": 0.53, "HISS": 0.64, "r²SCAN": 0.13}, "its_width_at_0_K_eV": {"HISS": 0.46}, "absorbed_light_that_frees_the_carrier_eV": {"HSE06": 1.21, "DD-r²SCAN": 1.3, "HISS": 1.47, "r²SCAN": 0.79}, "doubts_on_the_cross_section": "A point charge overstates the repulsion of so heavy or weakly screened a carrier.", "direct_multiphonon_cross_section_at_300_K_cm²": {"HSE06": 5.2e-22, "DD-r²SCAN": 5.8e-22, "HISS": 2.9e-22, "r²SCAN": 4.8e-21}, "its_range_among_the_hybrids_in_decades": 0.3, "in_HSE06": {"coupling_eV_per_u½Å": 0.013, "coupling_taken_at": "C_Si–F_C(+3)", "Sommerfeld_factor_at_300_K": 2.2e-05, "coefficient_at_300_K_cm³_per_s": 4.8e-15, "cross_section_cm²": {"150 K": 1.8e-23, "450 K": 3e-21}, "its_activation_energy_near_300_K_eV": 0.12}}, "agreement_between_methods": {"the_level_lies": {"in the gap's lower half": "HSE06, DD-r²SCAN, HISS and r²SCAN"}, "the_lower_barrier_on_the_curves_is": {"the hole's": "HSE06, DD-r²SCAN, HISS and r²SCAN"}, "the_electron's_capture_is": {"inverted": "HSE06, DD-r²SCAN, HISS and r²SCAN"}, "the_hole's_capture_is": {"inverted": "HSE06, DD-r²SCAN, HISS and r²SCAN"}, "range_of_λ_among_the_hybrids_as_percent_of_its_mean": 18}, "atoms_in_HSE06": {"orbital_that_takes_the_carrier": "By Löwdin's projections at x = 0.5 and one k-point, which can make like atoms differ, it has 44% on C1 (mostly p), and 4% on the half of the atoms that is furthest from the defect.", "bonds_and_near_distances_that_change_most_Å_from_+3_to_+2": ["Si4–C2 1.992 → 1.921", "Si3–C3 1.988 → 1.918", "C2–C1 1.509 → 1.562", "C3–C1 1.511 → 1.562", "Si5–C4 2.019 → 1.969", "C4–C1 1.530 → 1.568"], "columns": "atom | place at x = 0, in Å from the defect's middle | move to x = 1, in Å | moments at x = 0 and 1, in μB | Bader charges likewise", "nearest_atoms": ["C1 | 0.00 -1.31 0.33 | 0.00 0.02 0.00 | 0.00 0.45 | 0.04 -0.05", "F1 | 0.00 1.31 -0.33 | 0.01 0.02 -0.01 | 0.00 0.02 | -0.93 -0.94", "C2 | -1.30 -1.64 -0.35 | -0.04 -0.04 -0.01 | 0.00 0.04 | -1.87 -2.04", "C3 | 1.31 -1.63 -0.35 | 0.04 -0.04 -0.01 | 0.00 0.04 | -1.87 -2.04", "C4 | 0.01 -0.94 1.82 | 0.00 0.02 0.04 | 0.00 0.03 | -1.90 -2.02", "Si1 | -1.67 1.98 0.23 | 0.00 0.00 0.00 | 0.00 0.01 | 2.92 2.91", "Si2 | 1.69 1.98 0.24 | 0.00 0.00 0.00 | 0.00 0.01 | 2.91 2.91", "Si3 | 1.51 -3.53 0.21 | 0.00 0.03 -0.02 | 0.00 0.04 | 2.82 2.84", "Si4 | -1.51 -3.54 0.21 | 0.00 0.03 -0.02 | 0.00 0.04 | 2.81 2.83", "Si5 | 0.01 0.91 2.61 | 0.00 -0.01 0.00 | 0.00 0.03 | 2.81 2.80"]}, "curves_in_HSE06": {"columns": "x | Q in u½Å | the cell's energy in eV above its own minimum, of C_Si–F_C(+3) | of C_Si–F_C(+2). Brackets mark a point that the curve leaves out, as one charge's electrons are changing their state there or before it, and a dash one that wasn't obtained.", "points": ["-3.08 | -1.88 | 2.604 | –", "-2.27 | -1.39 | 1.403 | (2.470)", "-1.49 | -0.91 | 0.602 | 1.468", "-0.72 | -0.44 | 0.141 | 0.718", "0.00 | 0.00 | 0.000 | 0.247", "0.25 | 0.15 | 0.017 | 0.140", "0.50 | 0.31 | 0.067 | 0.062", "0.75 | 0.46 | 0.151 | 0.016", "1.00 | 0.61 | 0.268 | 0.000", "1.75 | 1.07 | 0.819 | 0.144", "2.52 | 1.54 | 1.706 | 0.608", "3.29 | 2.01 | 2.916 | 1.410", "4.07 | 2.49 | 4.500 | 2.613"]}, "host_crystal": {"primitive_cell_Å": ["3.0779 0.0000 0.0000", "-1.5390 2.6655 0.0000", "0.0000 0.0000 10.0772"], "supercell_matrix": [[0, 4, 0], [2, -1, -1], [-5, -2, 0]], "nearest_image_Å": 12.3, "means_over_directions_in_r²SCAN": {"optical_permittivity": 6.64, "static_permittivity": 10.0, "mean_longitudinal_optical_phonon_meV": 121}, "masses_of_one_band_and_valley_in_HSE06": {"electron": {"density_of_states": 0.35, "harmonic_mean": 0.34}, "hole": {"density_of_states": 1.6, "harmonic_mean": 0.68}}}, "notes_on_the_results": {"notes_with_values_in_HSE06_unless_they_name_another_method": ["This C_Si–F_C(+3) lies 0.02 eV above the lowest that was found at that charge. The level between the two charges' lowest states is at 0.90 eV from the valence band's edge."]}, "run_times": ["HSE06 relaxation and search for lower electronic states in our DFT code, 3 runs (160 atoms): 23 to 35 s each on one H100.", "HSE06 in our DFT code: both charges' relaxations, the points of both curves, and the searches for lower electronic states (160 atoms): 200 s on one H100.", "HSE06 relaxation of the perfect supercell, and band edges in the primitive cell, in our DFT code (160 atoms): 17 s on one H200.", "HSE06 electron–phonon couplings with the band edges in our DFT code (160 atoms): 139 s on one H100.", "DD-r²SCAN in our DFT code: both charges' relaxations, the points of both curves, and the searches for lower electronic states (160 atoms): 299 s on one H100.", "DD-r²SCAN relaxation of the perfect supercell, and band edges in the primitive cell, in our DFT code (160 atoms): 17 s on one H200.", "HISS in our DFT code: both charges' relaxations, the points of both curves, and the searches for lower electronic states (160 atoms): 231 s on one H100.", "HISS relaxation of the perfect supercell, and band edges in the primitive cell, in our DFT code (160 atoms): 24 s on one H200.", "r²SCAN in our DFT code: both charges' relaxations, the points of both curves, and the searches for lower electronic states (160 atoms): 1,436 s on 32 vCPUs (AMD EPYC 9755).", "r²SCAN relaxation of the perfect supercell, and band edges in the primitive cell, in our DFT code (160 atoms): 28 s on 32 vCPUs (AMD EPYC)."]}